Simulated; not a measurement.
{"reaction": "SiH3(OCH2CF3) → SiH3 + OCH2CF3", "what": "Loss of OCH2CF3 from (2,2,2-trifluoroethoxy)silane as a radical, in the gas", "ligands": {"OCH2CF3": "2,2,2-trifluoroethoxo"}, "about": "Each species is calculated as one uncharged molecule in vacuum, in its lowest form found, whatever its form in a real solid, liquid or vapour. Molecules are chosen to fill series, and some have never been made.", "series": ["Loss of X from SiH3X as a radical, in the gas", "Loss of OCH2CF3 from Si(OCH2CF3)Z3 as a radical, in the gas"], "method": {"program": "The DFT code, in Gaussian basis sets, with all electrons and scalar relativity (X2C).", "structures": "Shapes, conformers and spins were searched with the learned potential OrbMol-v2. The lowest few of each spin were then relaxed in PBE0-D3(BJ), which also gave the harmonic vibrations. That used x2c-TZVPPall on C and H, and the energies' basis on other atoms.", "energies": "Single points on those structures, each with a search for lower electronic states, in x2c-TZVPPall (quadruple zeta from K on) with added diffuse functions, and with no counterpoise correction. Open shells are unrestricted, and so is a singlet where that lowers it. Each species has the spin that is lowest in ωB97M-V, which is the main method. ωB97M(2) is a double hybrid.", "CCSD(T)": "On restricted Hartree–Fock orbitals, in x2c-TZVPPall, plus MP2's change on going to x2c-QZVPPall with added diffuse functions. Hf to Hg instead have cc-pwCVTZ-PP and cc-pwCVQZ-PP, with core potentials. The valence is correlated, with any shells just under it, and the rest is frozen. It isn't extrapolated to a complete basis.", "thermal_terms": "An ideal gas at 1 bar, of rigid rotors with PBE0-D3(BJ)'s unscaled harmonic vibrations. The entropy of modes under about 100 cm⁻¹ is damped by Grimme's formula. Only one conformer counts, so entropies and free energies of floppy molecules are rough. All the methods share these terms, and the spin–orbit shift.", "charges_and_bond_orders": "Intrinsic charges and spin populations come from the DFT code's own form of intrinsic atomic orbitals, and bond orders are Wiberg–Mayer indices in similar orbitals.", "spin_orbit_coupling": "Only degenerate radicals' first-order lowering is counted, from their PBE0 orbitals, or for a free atom from the DFT code's built-in PBE atom."}, "check_against_measurements": "This reaction counts as unchecked, as the check had too few cases like it. On 36 measured main-group bond enthalpies (nearly all to H, halogens or alkyls, and none of them to Ga or In), ωB97M-V is off by a mean of 10 kJ/mol (3.1%), and passes the marks that were set beforehand.", "check_of_the_search": "Of 139 random reactions that were searched again, with 2.5 times the effort and other random starts, 0 of 263 species and 2 of 32 saddles came out over 4 kJ/mol lower. The largest fall in a barrier was 41 kJ/mol (13%). The reaction enthalpies moved by a mean of 0.1 kJ/mol (0.04%). That leaves out 1 whose repeat hadn't ended.", "products_less_reactants": {"enthalpy_at_298_K_kJ_per_mol": {"ωB97M-V": 464.2, "PBE0-D3(BJ)": 435.2, "r²SCAN-D4": 428.9, "ωB97M(2)": 467.7, "CCSD(T)": 468.1}, "agreement": "The 5 values agree on its sign. They span 39 kJ/mol, or 8% of ωB97M-V's.", "its_parts_kJ_per_mol": {"ωB97M-V electronic energy": 483.6, "spin–orbit shift": 0.0, "PBE0-D3(BJ) zero-point energy": -23.6, "heating to 298 K": 4.1}, "PBE0-D3(BJ)_entropy_at_298_K_J_per_mol_K": 166, "ωB97M-V_Gibbs_energy_at_1_bar_kJ_per_mol": {"298 K": 415, "500 K": 379, "700 K": 344}, "D3(BJ)_dispersion's_part_of_PBE0's_value_kJ_per_mol": 7.2}, "the_broken_bond_in_PBE0-D3(BJ)": {"ligand": "OCH2CF3", "distances_Å": {"Si–O": 1.655}, "bond_order": 0.76, "relaxed_force_constant_N_per_m": 434, "ligand's_intrinsic_charge_e": -0.47, "ligand's_Bader_charge_e": -0.84, "electronic_energy_to_part_the_unrelaxed_fragments_kJ_per_mol": 459, "their_relaxation_afterwards_kJ_per_mol": {"the rest": 0, "the ligand": -5}}, "ceilings_on_the_rate": {"method": "A rough ceiling, as no path was searched: the equilibrium constant, times the rate at which the two products would rejoin if every collision of hard spheres 5 Å across did so, and at most kT/h. A barrier to rejoining, a change of spin or the need to line up makes the real rate lower, perhaps by powers of ten. It's the forward rate alone, in the high-pressure limit, so a small molecule at a reactor's pressure can be far slower, and a surface far faster. The rates aren't checked against measurements, and an error of 10 kJ/mol changes one 8-fold at 300 °C. The methods share their entropies, whose error can be tenfold too, and isn't in the spread.", "200 °C": {"log10_of_the_rate_per_s": {"ωB97M-V": -32.5, "PBE0-D3(BJ)": -29.3, "r²SCAN-D4": -28.6, "ωB97M(2)": -32.9, "CCSD(T)": -32.9}, "spread_across_methods_in_powers_of_ten": 4.3, "in_ωB97M-V": {"set_by": "the products' parting", "ΔH_kJ_per_mol": 464, "log10_of_the_prefactor_of_exp(−ΔH/RT)_per_s": 18.8}}, "300 °C": {"log10_of_the_rate_per_s": {"ωB97M-V": -23.5, "PBE0-D3(BJ)": -20.9, "r²SCAN-D4": -20.3, "ωB97M(2)": -23.8, "CCSD(T)": -23.9}, "spread_across_methods_in_powers_of_ten": 3.6, "in_ωB97M-V": {"set_by": "the products' parting", "ΔH_kJ_per_mol": 464, "log10_of_the_prefactor_of_exp(−ΔH/RT)_per_s": 18.8}}, "400 °C": {"log10_of_the_rate_per_s": {"ωB97M-V": -17.2, "PBE0-D3(BJ)": -15.0, "r²SCAN-D4": -14.5, "ωB97M(2)": -17.5, "CCSD(T)": -17.5}, "spread_across_methods_in_powers_of_ten": 3.0, "in_ωB97M-V": {"set_by": "the products' parting", "ΔH_kJ_per_mol": 463, "log10_of_the_prefactor_of_exp(−ΔH/RT)_per_s": 18.7}}}, "species": [{"species": "SiH3(OCH2CF3)", "name": "(2,2,2-trifluoroethoxy)silane", "formula": "C2H5F3OSi", "spin": "singlet", "starts_relaxed": {"by the learned potential": 24, "by DFT, until clearly higher": 3}, "in_PBE0-D3(BJ)": {"bonds_to_the_centre": [{"ligand": "H", "count": 3, "distances_Å": {"Si–H": 1.482}, "bond_order": 0.92, "relaxed_force_constant_N_per_m": 286, "ligand's_intrinsic_charge_e": -0.14}, {"ligand": "OCH2CF3", "count": 1, "distances_Å": {"Si–O": 1.655}, "bond_order": 0.76, "relaxed_force_constant_N_per_m": 434, "ligand's_intrinsic_charge_e": -0.47}], "angles_degrees": {"H–Si–H": [110, 111], "H–Si–O": [106, 109, 112]}, "centre's_charge_e": {"intrinsic": 0.9, "Bader": 2.86}, "dipole_moment_D": 1.8, "highest_filled_level_eV": -8.76, "orbital_gap_eV": 8.45, "zero_point_energy_kJ_per_mol": 192.1, "entropy_at_298_K_J_per_mol_K": 374, "strongest_harmonic_infrared_bands_[cm⁻¹,km/mol]": [[969, 209], [982, 112], [1192, 391], [1214, 228], [1310, 139]], "atoms_Å": "Si 0.000 0.000 0.000; H 0.927 0.730 -0.897; H 0.725 -0.418 1.230; H -1.159 0.857 0.333; F 0.507 -2.600 -2.999; C 0.990 -2.798 -1.773; F 2.009 -1.942 -1.600; F 1.489 -4.039 -1.722; C -0.065 -2.619 -0.700; O -0.625 -1.348 -0.728; H -0.846 -3.360 -0.884; H 0.413 -2.848 0.260"}}, {"species": "SiH3", "name": "silyl radical", "formula": "H3Si", "spin": "doublet", "⟨S²⟩_in_ωB97M-V": 0.751, "starts_relaxed": {"by the learned potential": 16, "by DFT, until clearly higher": 3}, "in_PBE0-D3(BJ)": {"bonds_to_the_centre": [{"ligand": "H", "count": 3, "distances_Å": {"Si–H": 1.485}, "bond_order": 0.98, "relaxed_force_constant_N_per_m": 282, "ligand's_intrinsic_charge_e": -0.1}], "angles_degrees": {"H–Si–H": [111]}, "centre's_charge_e": {"intrinsic": 0.3, "Bader": 2.0}, "centre's_intrinsic_spin_population": 1.01, "dipole_moment_D": 0.01, "highest_filled_level_eV": -6.4, "orbital_gap_eV": 3.84, "zero_point_energy_kJ_per_mol": 55.4, "entropy_at_298_K_J_per_mol_K": 217, "strongest_harmonic_infrared_bands_[cm⁻¹,km/mol]": [[746, 54], [925, 114], [2195, 7], [2235, 209]], "atoms_Å": "Si 0.000 0.000 0.000; H 1.078 -0.775 -0.666; H 0.330 1.447 0.047; H -0.283 -0.531 1.358"}}, {"species": "OCH2CF3", "name": "2,2,2-trifluoroethoxyl radical", "formula": "C2H2F3O", "smiles": "[O]CC(F)(F)F", "spin": "doublet", "⟨S²⟩_in_ωB97M-V": 0.754}], "run_times": ["search over shapes, conformers and spins, with the learned potential OrbMol-v2, 3 runs (4 to 12 atoms): 11 to 38 s each on 4 vCPUs (AMD EPYC, Intel Xeon).", "PBE0-D3(BJ) relaxations and vibrations, in the DFT code, 3 runs (4 to 12 atoms): 10 to 200 s each on 4 vCPUs (AMD EPYC).", "single points in four functionals, with PBE0's charges and bond orders, in the DFT code, 3 runs (4 to 12 atoms): 11 to 88 s each on 4 vCPUs (AMD EPYC).", "CCSD(T) in a triple-zeta basis, and MP2 in a quadruple-zeta one, in the DFT code (12 atoms): 76 s on 16 vCPUs (Intel Xeon).", "CCSD(T) in a triple-zeta basis, and MP2 in a quadruple-zeta one, in the DFT code (4 atoms): 4 s on 4 vCPUs (AMD EPYC).", "CCSD(T) in a triple-zeta basis, and MP2 in a quadruple-zeta one, in the DFT code (8 atoms): 290 s on 8 vCPUs (AMD EPYC).", "PBE0-D3(BJ) single points of the two unrelaxed fragments, in the DFT code (8 atoms): 13 s on 4 vCPUs (AMD EPYC)."]}